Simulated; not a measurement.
{"material": "Sn(100) on PbF₂(111) (fluorite structure)", "family": "metal films on oxides and halides", "design": {"metal": "Sn(100)", "substrate": "PbF2(111)"}, "interface": "Sn(100) on PbF₂(111) (fluorite structure)", "metal_structure": "β-tin", "model": "A clean film on a clean face, at 0 K. It is strained to a common cell with at least six of its atoms to a layer, and never to a smaller one or a multiple of that, even where the two lattices match, so it usually meets the face at many different sites. The work of adhesion is the work to part them, or twice the metal's surface energy if that is less. The contact angle follows from it by the Young–Dupré equation.", "method": "r²SCAN+rVV10 with PAW at 450 eV, in the DFT code. The learned potential PET-MAD searched for the face's reconstruction and the film's placing, and DFT relaxed the lowest that it found, with the ceramic's lower half held and the film's outer layers rigid. There is no dipole correction. Each material's crystal and surface energy, and an insulator's band edges, were calculated once beforehand, and aren't among this design's timed runs.", "check_against_measurements": {"summary": "The work of adhesion was compared with published wetting, mostly read at second hand (Harding 1970, Ogino 1973, Li 1992, Gladkikh 2015, and others). Nearly all is of liquid drops, whose works were divided by 0.78, the median ratio of the liquids' measured tensions to the calculated surface energies. On 46 pairs, changes were 0.73 J/m² off, against 0.84 for predicting none, but changes of substrate alone were no better than predicting none, and Fe, Co and Ni on silica came out about 1 J/m² too low. So the least change is supported only for a change of metal. A single contact angle, fitted to all pairs, does better, at 0.60. Pairs that reacted in the laboratory were left out, though some are allowed here, such as Ti on MgO. The angle was not scored, and the height and the barrier are unchecked. Three pairs that were found later, on Y₂O₃ and BaTiO₃, were missed by 0.4 to 0.6 J/m², and leave those figures nearly as they are. Only 16 of the listed crystals were compared, so the rest are unchecked, as are films of Sb, Bi and compounds.", "properties": {"work of adhesion": {"bar": "missed, with an error in a change of 0.73 J/m² where at most 0.45 was allowed, and 73% of signs right where 80% were needed", "least_change_taken_as_resolved": "0.8 J/m²"}}, "failed": {"a work of adhesion's change between two substrates": "an error in a change of 0.68 J/m², against a bar of 0.45 and 0.60 for predicting no change"}}, "warnings": ["There is no spin–orbit coupling, which weakens the bonds of metallic bismuth, and lowers the conduction edge of a compound of lead or bismuth."], "work_of_adhesion_J_per_m2": 0.41, "work_to_part_J_per_m2": 0.41, "work_to_part_before_sides_relax_J_per_m2": 0.51, "work_to_part_by_PET_MAD_J_per_m2": 0.17, "given_back_as_sides_relax_J_per_m2": {"film": 0.02, "ceramic": 0.08}, "contact_angle_degrees": 108, "metal_surface_energy_J_per_m2": 0.59, "ceramic_surface_energy_mean_of_both_faces_J_per_m2": 0.38, "first_layer_above_highest_ceramic_atom_angstrom": 2.46, "first_layer_to_nearest_ceramic_atom": {"Sn–F": {"least_angstrom": 2.31, "mean_angstrom": 3.35, "film_atoms": 10, "film_atoms_near_the_least": 2, "near_means_within_angstrom": 0.35}, "Sn–Pb": {"least_angstrom": 3.47, "mean_angstrom": 3.89, "film_atoms": 10, "film_atoms_near_the_least": 4, "near_means_within_angstrom": 0.35}}, "in_the_top_angstrom_of_a_cell_of_the_bare_face": "1 F and 1 Pb", "area_angstrom2": 90.2, "film_principal_strains": [0.0284, -0.0529], "angle_as_laid_between_film_shortest_in_plane_bond_and_face_shortest_repeat_degrees": 0.0, "k_mesh": [3, 3, 1], "electron_barrier_with_HSE06_edges_eV": 1.85, "ceramic_HSE06_gap_on_its_mesh_eV": 5.75, "barrier_range_over_the_middle_atoms_eV": 0.22, "barrier_definition": "The bulk's HSE06 conduction edge, lined up on the electrostatic potential at the slab's middle atoms, less the slab's r²SCAN+rVV10 Fermi level. The range is the span of those atoms' line-ups. That span is between single sites of a thin, relaxed slab, and isn't the mean's error. In 173 test designs the innermost atoms alone moved the mean by at most about 0.25 eV.", "bulk_HSE06_and_r2SCAN_edges_seconds_on_16_CPUs": 18, "crystals": ["PbF₂ is indexed in Fm-3m, with a = 5.891 Å, as DFT relaxed it. It started from the Crystallography Open Database's entry 9014557, which PET-MAD relaxed first."], "structure_relaxed_by_PET_MAD": {"cell_angstrom": [[-4.165, 7.215, 0.0], [-8.331, -7.215, 0.0], [0.0, 0.0, 30.981]], "elements": ["F", "F", "F", "F", "F", "F", "Pb", "Pb", "Pb", "Pb", "Pb", "Pb", "F", "F", "F", "F", "F", "F", "F", "F", "F", "F", "F", "F", "Pb", "Pb", "Pb", "Pb", "Pb", "Pb", "F", "F", "F", "F", "F", "F", "F", "F", "F", "F", "F", "F", "Pb", "Pb", "Pb", "Pb", "Pb", "Pb", "F", "F", "F", "F", "F", "F", "Sn", "Sn", "Sn", "Sn", "Sn", "Sn", "Sn", "Sn", "Sn", "Sn", "Sn", "Sn", "Sn", "Sn", "Sn", "Sn", "Sn", "Sn", "Sn", "Sn", "Sn", "Sn", "Sn", "Sn", "Sn", "Sn", "Sn", "Sn", "Sn", "Sn", "Sn", "Sn", "Sn", "Sn", "Sn", "Sn", "Sn", "Sn", "Sn", "Sn"], "positions_angstrom": [[-4.167, 2.404, 5.5], [-10.415, -1.204, 5.5], [-2.084, -1.204, 5.5], [-8.332, -4.811, 5.5], [-6.25, -1.204, 5.5], [-8.332, 2.404, 5.5], [-6.252, 1.2, 6.155], [-4.17, 4.807, 6.155], [-4.17, -2.408, 6.155], [-2.087, 1.2, 6.155], [-8.335, -2.408, 6.155], [-10.418, 1.2, 6.155], [-8.332, -0.001, 7.05], [-6.249, 3.606, 7.05], [-6.249, -3.608, 7.05], [-4.167, -0.001, 7.05], [-2.084, 3.606, 7.05], [-4.166, 7.213, 7.05], [-6.25, 1.201, 8.611], [-4.167, 4.808, 8.611], [-4.167, -2.406, 8.611], [-2.085, 1.201, 8.611], [-8.333, -2.406, 8.611], [-10.416, 1.201, 8.611], [-8.331, 0.0, 9.525], [-6.248, 3.607, 9.525], [-6.248, -3.607, 9.525], [-4.165, 0.0, 9.525], [-2.083, 3.607, 9.525], [0.0, 0.0, 9.525], [-4.178, 2.399, 10.446], [-10.414, -1.203, 10.462], [-2.094, -1.209, 10.44], [-8.333, -4.809, 10.46], [-6.232, -1.193, 10.48], [-8.316, 2.413, 10.473], [-8.391, -0.028, 12.074], [-6.131, 3.674, 12.091], [-6.312, -3.642, 12.075], [-4.055, 0.071, 12.09], [-2.125, 3.591, 12.083], [-4.198, 7.206, 12.08], [-4.202, 2.391, 12.93], [-10.373, -1.174, 12.934], [-2.116, -1.22, 12.918], [-8.292, -4.784, 12.934], [-6.265, -1.212, 12.968], [-8.353, 2.393, 12.972], [-6.237, 1.208, 13.496], [-4.192, 4.822, 14.102], [-4.152, -2.395, 13.496], [-2.111, 1.164, 14.118], [-8.335, -2.398, 13.607], [-10.422, 1.209, 13.606], [-13.763, 4.053, 16.741], [-12.944, 6.951, 16.701], [-6.26, 8.419, 16.41], [-7.923, 2.628, 16.638], [-7.091, 5.555, 16.814], [-10.829, 3.401, 16.634], [-9.994, 6.297, 16.674], [-11.678, 0.486, 16.802], [-9.165, 9.198, 16.764], [-8.345, 12.05, 16.408], [-11.31, 1.775, 19.577], [-10.473, 4.646, 19.429], [-3.81, 6.076, 19.524], [-9.641, 7.526, 19.554], [-8.794, 10.427, 19.509], [-14.129, 2.848, 19.502], [-13.288, 5.742, 19.564], [-6.615, 7.197, 19.546], [-12.457, 8.628, 19.447], [-7.451, 4.284, 19.576], [-13.856, 3.753, 22.548], [-13.023, 6.638, 22.548], [-6.358, 8.081, 22.548], [-8.024, 2.31, 22.548], [-7.191, 5.196, 22.548], [-10.732, 3.753, 22.548], [-9.898, 6.638, 22.548], [-11.565, 0.867, 22.548], [-9.065, 9.524, 22.548], [-8.232, 12.41, 22.548], [-11.356, 1.588, 25.481], [-10.523, 4.474, 25.481], [-3.859, 5.917, 25.481], [-9.69, 7.36, 25.481], [-8.857, 10.246, 25.481], [-14.064, 3.031, 25.481], [-13.231, 5.917, 25.481], [-6.566, 7.36, 25.481], [-12.398, 8.803, 25.481], [-7.399, 4.474, 25.481]]}, "structure_relaxed_by_DFT": {"cell_angstrom": [[-4.165, 7.215, 0.0], [-8.331, -7.215, 0.0], [0.0, 0.0, 30.981]], "elements": ["F", "F", "F", "F", "F", "F", "Pb", "Pb", "Pb", "Pb", "Pb", "Pb", "F", "F", "F", "F", "F", "F", "F", "F", "F", "F", "F", "F", "Pb", "Pb", "Pb", "Pb", "Pb", "Pb", "F", "F", "F", "F", "F", "F", "F", "F", "F", "F", "F", "F", "Pb", "Pb", "Pb", "Pb", "Pb", "Pb", "F", "F", "F", "F", "F", "F", "Sn", "Sn", "Sn", "Sn", "Sn", "Sn", "Sn", "Sn", "Sn", "Sn", "Sn", "Sn", "Sn", "Sn", "Sn", "Sn", "Sn", "Sn", "Sn", "Sn", "Sn", "Sn", "Sn", "Sn", "Sn", "Sn", "Sn", "Sn", "Sn", "Sn", "Sn", "Sn", "Sn", "Sn", "Sn", "Sn", "Sn", "Sn", "Sn", "Sn"], "positions_angstrom": [[-4.167, 2.404, 5.5], [-10.415, -1.204, 5.5], [-2.084, -1.204, 5.5], [-8.332, -4.811, 5.5], [-6.25, -1.204, 5.5], [-8.332, 2.404, 5.5], [-6.252, 1.2, 6.155], [-4.17, 4.807, 6.155], [-4.17, -2.408, 6.155], [-2.087, 1.2, 6.155], [-8.335, -2.408, 6.155], [-10.418, 1.2, 6.155], [-8.332, -0.001, 7.05], [-6.249, 3.606, 7.05], [-6.249, -3.608, 7.05], [-4.167, -0.001, 7.05], [-2.084, 3.606, 7.05], [-4.166, 7.213, 7.05], [-6.25, 1.201, 8.611], [-4.167, 4.808, 8.611], [-4.167, -2.406, 8.611], [-2.085, 1.201, 8.611], [-8.333, -2.406, 8.611], [-10.416, 1.201, 8.611], [-8.331, 0.0, 9.525], [-6.248, 3.607, 9.525], [-6.248, -3.607, 9.525], [-4.165, 0.0, 9.525], [-2.083, 3.607, 9.525], [0.0, 0.0, 9.525], [-4.172, 2.398, 10.386], [-10.42, -1.205, 10.424], [-2.093, -1.208, 10.386], [-8.336, -4.813, 10.432], [-6.241, -1.204, 10.442], [-8.331, 2.406, 10.407], [-8.402, -0.037, 12.025], [-6.08, 3.69, 12.033], [-6.322, -3.656, 12.029], [-4.004, 0.094, 12.031], [-2.124, 3.58, 12.027], [-4.212, 7.193, 12.018], [-4.194, 2.387, 12.901], [-10.383, -1.184, 12.902], [-2.112, -1.224, 12.888], [-8.308, -4.798, 12.899], [-6.272, -1.226, 12.926], [-8.363, 2.379, 12.931], [-6.241, 1.201, 13.23], [-4.171, 4.848, 13.9], [-4.162, -2.41, 13.283], [-2.103, 1.142, 13.936], [-8.33, -2.415, 13.415], [-10.43, 1.201, 13.458], [-13.763, 4.014, 16.414], [-12.953, 6.895, 16.376], [-6.275, 8.383, 16.242], [-7.94, 2.576, 16.366], [-7.105, 5.492, 16.547], [-10.828, 3.401, 16.442], [-9.971, 6.315, 16.428], [-11.67, 0.48, 16.527], [-9.173, 9.202, 16.427], [-8.336, 12.036, 16.214], [-11.314, 1.778, 19.285], [-10.48, 4.645, 19.194], [-3.82, 6.08, 19.226], [-9.646, 7.507, 19.246], [-8.799, 10.407, 19.178], [-14.118, 2.895, 19.2], [-13.276, 5.804, 19.211], [-6.601, 7.223, 19.262], [-12.438, 8.681, 19.145], [-7.432, 4.32, 19.308], [-13.858, 3.754, 22.232], [-13.025, 6.64, 22.232], [-6.36, 8.083, 22.232], [-8.026, 2.311, 22.232], [-7.193, 5.197, 22.232], [-10.734, 3.754, 22.232], [-9.901, 6.64, 22.232], [-11.567, 0.868, 22.232], [-9.068, 9.526, 22.232], [-8.235, 12.412, 22.232], [-11.359, 1.59, 25.166], [-10.526, 4.476, 25.166], [-3.861, 5.918, 25.166], [-9.692, 7.361, 25.166], [-8.86, 10.247, 25.166], [-14.066, 3.033, 25.166], [-13.233, 5.918, 25.166], [-6.568, 7.361, 25.166], [-12.4, 8.804, 25.166], [-7.402, 4.476, 25.166]]}, "notes_on_the_results": {"warnings": ["The ceramic's top, from which the height is taken, is at its highest F, and 0.39 Å above the bare face's. Of the atoms in its outer 1 Å, 2 of 6 F have risen by 0.35 to 0.39 Å and 3 of 6 F have sunk by 0.14 to 0.32 Å. The rest have kept their heights within 0.1 Å."]}, "run_times": ["search of a film's placings with PET-MAD (94 atoms): 97 s on 16 vCPUs (AMD EPYC).", "r²SCAN+rVV10 relaxation of a slab, 5 runs (40 to 94 atoms): 29 to 597 s each on 16 vCPUs (AMD EPYC).", "r²SCAN+rVV10 levels of a slab (94 atoms): 84 s on 16 vCPUs (AMD EPYC)."]}